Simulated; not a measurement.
{"formula": "La3Co4Sn13", "space_group": "Pm-3n", "property": "relaxed structure and formation energy", "method": {"name": "r²SCAN", "program": "dft", "known_error": "On alloys and other crystals with few anions or none in our tests, it missed measured formation enthalpies by 0.05 eV per atom and volumes by 1.5% on average. Its competing phases and elements may have used any of our builds. Put on one zero, their energies agreed within 0.13 meV per atom in nine of ten, but about one magnetic run in fifty ended in another state."}, "notes": ["A learned potential took the relaxation's first steps, and DFT finished it. No distortion of lower symmetry was looked for, except any that an order of spins or orbitals brings, so the crystal may be unstable against one.", "The values with spin–orbit coupling rest on a further run, with no atom moved. All the others leave it out.", "The hull is built from a list of measured and predicted phases of these elements, in the same method. Most of those were relaxed by a learned potential and then loosely by DFT, which in a few left the potential's cell as it was.", "In our tests the cohesive energies of 22 transition metals missed by 0.4 eV per atom on average, and a compound carries its elements' errors in proportion.", "The states at the Fermi level are averaged over about 0.1 eV.", "A label such as Sn1 counts that element's sites, in the structure's order.", "The formation energy is relative to double hcp La, ferromagnetic fcc Co (lower in r²SCAN than its usual form) and grey Sn.", "Our list of phases has no other structure of this formula, so none was compared.", "r²SCAN puts the magnetic metals Cr, Fe and Co too low in energy beside many of their compounds, so one that has been made can seem unstable, most of all where that element is among its competing phases. In our tests, the formation energies of CoSb, Co₂P, Zr₂Co, HfCo₂, FeGe, FeSi and Cr₃Si lay about 0.1 to 0.2 eV per atom above measured ones, but those of Pt's alloys with Cr or Fe (CrPt₃, FePt, FePt₃ and Fe₃Pt) lay about as far below. r²SCAN puts grey tin, the reference for Sn, about 0.1 eV per atom too far below white tin, the metal (against the real difference in Mehl et al., arXiv:2010.07168). So a metal's formation energy can be about 0.1 eV too high for each Sn atom, as our fit to measured intermetallics also finds, with a wide scatter. That changes its energy above the hull only where elemental Sn is a competing phase."], "values": {"formation_energy_eV_per_atom": -0.312, "energy_above_hull_meV_per_atom": 25, "cohesive_energy_eV_per_atom": 3.97, "band_gap_eV": 0.0, "states_at_fermi_level_per_eV_per_atom": 0.35, "unenhanced_sommerfeld_coefficient_mJ_per_K2_per_mol_of_atoms": 0.83, "density_g_per_cm3": 8.14, "volume_Å3_per_atom": 22.4, "magnetic_order": "none", "formation_energy_with_spin_orbit_eV_per_atom": -0.312, "band_gap_with_spin_orbit_eV": 0.0, "states_at_fermi_level_with_spin_orbit_per_eV_per_atom": 0.34, "dimensions_of_bonding": 3, "is_polar": false, "nearest_neighbours_Å": {"Co–Sn": 2.62, "Sn–Sn": 3.04, "La–Sn": 3.34}, "neighbours": {"La": "12 Sn (4 at 3.34 and 8 at 3.44 Å) and 4 Co at 3.41 Å", "Co": "6 Sn at 2.62 Å and 3 La at 3.41 Å", "Sn1": "12 Sn at 3.28 Å [icosahedron]", "Sn2": "2 Co at 2.62 Å (134° apart), 4 Sn (1 at 3.04, 2 at 3.24 and 1 at 3.28 Å) and 3 La (1 at 3.34 and 2 at 3.44 Å)"}, "lowest_mixture_of_other_formulas": [{"formula": "La2Sn5", "space_group": "Cmmm", "share_of_atoms": 0.525, "formation_energy_eV_per_atom": -0.641, "structure_is_from": "the Materials Project"}, {"formula": "Sn", "share_of_atoms": 0.275}, {"formula": "Co", "share_of_atoms": 0.2}], "energy_above_that_mixture_meV_per_atom": 25}, "measured": ["Measured at an unlisted temperature: a = 9.643 Å (Thomas et al., Journal of Solid State Chemistry 179, 1642, 2006; COD 1528920). The relaxed volume is 0.1% smaller. In the measured cell, the relaxed fractional coordinates put every atom within 0.02 Å of its measured place.", "Measured: band gap 0 eV (cP40 (Pr3Rh4Sn13 type), a metal, no gap).", "Measured: volume 22.42 Å³/atom (diffraction)."], "structure": {"cell": {"a": 9.64}, "sites": [["La", "6c", 0.25, 0, 0.5], ["Co", "8e", 0.25, 0.25, 0.25], ["Sn", "2a", 0, 0, 0], ["Sn", "24k", 0, 0.1578, 0.301]], "relaxed_in": "r²SCAN", "before_relaxation": {"source": "a measured one from the Crystallography Open Database", "space_group": "Pm-3n", "cell": {"a": 9.643}, "sites": [["La", "6c", 0.25, 0, 0.5], ["Co", "8e", 0.25, 0.25, 0.25], ["Sn", "2a", 0, 0, 0], ["Sn", "24k", 0, 0.1568, 0.3019]]}}, "notes_on_the_results": {"notes": ["The relaxed crystal is itself among the listed phases, one from the Materials Project, and the Materials Project or the COD lists a sample in its space group.", "No lower state came from starting with parallel or opposed spins."]}, "run_times": {"relaxation_and_ground_state": ["The learned potential PET-OMat, first guess at the structure, which DFT may not use (40 atoms): 8 s on 4 vCPUs (Intel Xeon).", "r²SCAN single point, 11 runs: from 13 s (40 atoms, 4×4×4 k-mesh, light settings) to 1.9 min (80 atoms, 32 k-points, spin-polarised, light settings) on 16 vCPUs (AMD EPYC), summing to 7.6 min.", "r²SCAN relaxation, 2 runs (40 atoms): 23 s (5×5×5 k-mesh, 3 steps) and 26 s (54 k-points, 5 steps) on 16 vCPUs (AMD EPYC).", "r²SCAN single point with band energies, 2 runs (40 atoms, 54 k-points, bands at 19 k-points): 27 to 31 s each on 16 vCPUs (AMD EPYC).", "r²SCAN single point with density of states (40 atoms, 3×3×3 k-mesh, 6×6×6 k-mesh for the density of states): 24 s on 16 vCPUs (AMD EPYC).", "r²SCAN+SOC single point with density of states (40 atoms, 3×3×3 k-mesh, 6×6×6 k-mesh for the density of states): 79 s on 16 vCPUs (AMD EPYC).", "Together these used 3.0 vCPU-hours."]}}